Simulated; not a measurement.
{"formula": "NaFe3O5", "space_group": "Pnnm", "property": "Bader charges", "method": {"name": "r²SCAN+U (U = 2.5 eV on Fe), with Bader's analysis of the density", "program": "our DFT code", "known_error": "In our tests on over 100 crystals, our DFT code's and VASP's mean charges of an element differed by 0.01 e in the median, and by about 0.3 e at most, in perchlorates, where our DFT code's match a calculation with all the electrons."}, "notes": ["Sites are numbered by element in the order of the structure's list, and are given only where an element's atoms differ by 0.05 e or more.", "A Bader charge is not an oxidation state: in a salt it's usually smaller, and in an alloy it also counts how the atoms share the space.", "Our own script averages the atoms' charges, and gives any maximum of the density on a bond between two like atoms of a non-metal or metalloid to those atoms.", "The remaining notes are on the crystal's structure and ground state.", "In our tests on oxides, the gap in r²SCAN with a U missed measured ones by 0.5 eV on average, and was about as often too wide as too narrow.", "r²SCAN+U can choose the wrong magnetic order, or give one to a crystal that really has none."], "caution": "The crystal's structure or ground state is in some doubt; see the notes after the results.", "structure": {"cell": {"a": 10.299, "b": 12.552, "c": 3.015}, "sites": [["Na", "4g", 0.0205, 0.2381, 0], ["Fe", "2a", 0, 0, 0], ["Fe", "2d", 0, 0.5, 0.5], ["Fe", "4g", 0.2213, 0.6194, 0], ["Fe", "4g", 0.2612, 0.3628, 0], ["O", "4g", 0.1269, 0.4632, 0], ["O", "4g", 0.1641, 0.0797, 0], ["O", "4g", 0.2748, 0.7739, 0], ["O", "4g", 0.4118, 0.141, 0], ["O", "4g", 0.4328, 0.4029, 0]], "relaxed_in": "r²SCAN+U (U = 2.5 eV on Fe)", "starting_structure": "a calculated one from the Materials Project"}, "values": {"mean_charges_e": {"Na": 0.88, "Fe": 1.87, "O": -1.3}, "charges_of_unlike_sites_e": {"Fe1": 1.92, "Fe2": 1.92, "Fe3": 1.91, "Fe4": 1.79}, "mean_basin_volumes_Å3": {"Na": 7.9, "Fe": 8.1, "O": 13.0}}, "ground_state": {"method": "r²SCAN+U", "program": "our DFT code", "energy_above_hull_meV_per_atom": 17, "magnetic_order": "antiferromagnetic"}, "notes_on_the_results": {"notes": ["The remaining notes are on the crystal's structure and ground state.", "The crystal's relaxation moved far from the starting structure."]}, "run_times": {"this_property": ["Our DFT code, r²SCAN+U single point with Bader charges (36 atoms, 108 k-points, spin-polarised): 82 s on 16 vCPUs (AMD EPYC)."]}}